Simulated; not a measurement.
{"formula": "LaV4Fe8", "space_group": "I4/mmm", "property": "magnetic ground state among collinear orders", "method": {"name": "r²SCAN", "program": "dft", "known_error": "On metals of V to Ni other than oxides and halides in our tests, it told rightly whether a magnet has a net moment or is an antiferromagnet in 82 of 96, made strong magnets' net moments 14% too large on average, and gave moments to 13 of 22 that have no magnetic order. Its competing phases and elements may have used any of our builds. Put on one zero, their energies agreed within 0.13 meV per atom in nine of ten, but about one magnetic run in fifty ended in another state."}, "notes": ["The moments are spins alone, and a site's is that within a sphere whose radius is about 0.4 of its atom's shortest bond.", "A label such as Fe1 counts that element's sites, in the structure's order.", "The polarisation is averaged over about 0.1 eV.", "Moments that are too large can reverse the polarisation's sign, as they do in iron.", "r²SCAN puts the magnetic metals Cr, Fe and Co too low in energy beside many of their compounds, so one that has been made can seem unstable, most of all where that element is among its competing phases.", "In our tests r²SCAN made most magnetic metals' net moments too large, a few by over half. A weak moment can be several times too large, and even a large one may not be real."], "caution": "Some of these results are doubtful; see the notes after them.", "values": {"magnetic_order": "ferrimagnetic", "kind_of_order_is_decided_in_this_method": true, "net_moment_μB_per_formula_unit": 10.98, "magnetisation_T": 0.7, "site_moments_μB": {"La": -0.32, "V": -1.44, "Fe1": 2.39, "Fe2": 2.6}, "spin_polarisation_at_fermi_level_percent": 41, "list_of_orders": [{"order": "the ground state's order (spins opposed in none of the Fe1–Fe1 pairs at 2.38 Å, none of the V–V pairs at 2.45 Å, none of the Fe1–Fe2 pairs at 2.50 Å and all of the Fe2–V pairs at 2.62 Å)", "energy_meV_per_magnetic_atom": 0}, {"order": "spins opposed in none of the Fe1–Fe1 pairs at 2.38 Å, none of the V–V pairs at 2.45 Å, 1/4 of the Fe1–Fe2 pairs at 2.50 Å and 3/4 of the Fe2–V pairs at 2.62 Å (0.3 to 1.4 μB on V)", "energy_meV_per_magnetic_atom": 74}, {"order": "spins opposed in none of the Fe1–Fe1 pairs at 2.38 Å, all of the V–V pairs at 2.45 Å, 1/4 of the Fe1–Fe2 pairs at 2.50 Å and all of the Fe2–V pairs at 2.62 Å", "energy_meV_per_magnetic_atom": 77}, {"order": "spins opposed in all of the Fe1–Fe1 pairs at 2.38 Å, all of the V–V pairs at 2.45 Å, half of the Fe1–Fe2 pairs at 2.50 Å and all of the Fe2–V pairs at 2.62 Å (0.8 μB on only 3/4 of the V)", "energy_meV_per_magnetic_atom": 208}]}, "structure": {"cell": {"a": 8.757, "c": 4.751}, "sites": [["La", "2a", 0, 0, 0], ["V", "8i", 0.36, 0, 0], ["Fe", "8f", 0.25, 0.25, 0.25], ["Fe", "8j", 0.267, 0.5, 0]], "relaxed_in": "r²SCAN", "starting_structure": "a guess, made by putting other elements into another crystal's structure, and relaxing or resizing it with learned potentials"}, "ground_state": {"method": "r²SCAN", "program": "dft", "energy_above_hull_meV_per_atom": 133}, "notes_on_the_results": {"notes": ["By their coarse meshes of k-points, the list's energies can be several meV off.", "Spins are parallel out to 2.50 Å, and opposed in all of the Fe2–V pairs at 2.62 Å and in all at 2.64 Å.", "This is the lowest state found from 63 collinear starts. The list's distances and energies, per V or Fe atom, are from rougher runs with fewer k-points, on the structure relaxed from parallel spins. Some spins of a parallel start turned over by themselves, so there is no relaxed parallel state to compare with. The list leaves out further states, from +141 up."]}}